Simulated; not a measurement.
{"formula": "ZnFe2O4", "space_group": "Fd-3m", "property": "a calculation that gave no result", "of": "the electronic and static permittivities, Born charges and optical vibrations at Γ", "method": {"name": "the dielectric response, starting from the crystal as relaxed in PBE", "program": "our DFT code", "in_general": "Perturbation theory gives the electronic permittivity and Born charges, without dispersion corrections. Where it can't take the ground state's functional, the crystal is relaxed in another. Harmonic vibrations give the ions' part. Against measurements, r²SCAN's electronic permittivity was typically 5% off (HSE06's 2%), at worst 31% high or 66% low, and the top frequency 3%. Across 120 crystals, r²SCAN's static permittivity was typically 4% off below 20, and 21% above. Our DFT code gives the electrons' response and force constants. A repeat uses VASP. Our own scripts take slopes where VASP gives only forces or Berry phases, impose symmetry and sum rules, find the modes, and apply Gonze and Lee's formulas."}, "notes": ["Its times may leave out other runs that it had begun."], "structure": {"origin_choice": 2, "cell": {"a": 8.493}, "sites": [["Zn", "8a", 0.125, 0.125, 0.125], ["Fe", "16d", 0.5, 0.5, 0.5], ["O", "32e", 0.2608, 0.2608, 0.2608]], "relaxed_in": "PBE", "starting_structure": "a measured one from the Crystallography Open Database"}, "notes_on_the_results": {"notes": ["It was stopped before it finished."]}, "run_times": {"this_calculation": ["Our DFT code, PBE DFPT Γ-point phonons, permittivity and Born charges with their ground state, unfinished (28 atoms, 150 k-points, spin-polarised): 5.0 h on 16 vCPUs (Intel Xeon)."]}}